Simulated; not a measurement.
{"formula": "La3NiRh6Pt2", "space_group": "R-3m", "property": "orbital make-up of the electronic states", "method": {"name": "r²SCAN, with Löwdin's projections of the states", "program": "our DFT code", "known_error": "In our tests on 61 crystals, our DFT code and VASP agreed within 0.05 eV on a centre and 1 point on a share nine times in ten, but another choice of orbitals often changes a share by 10 to 60% of itself, and typically moves a centre by 0.1 eV, or by 0.3 for an early metal's d and 0.7 for a metal's p."}, "notes": ["Our DFT code projects the states on free atoms' orbitals, made orthogonal by Löwdin's method, and our own script averages over energy, so counts and shares are approximate.", "A shell's centre is the mean energy of the middle 80% of its filled states, over all its element's atoms, and its marks are the means around their 10% and 90% points. Its count includes its share of the bonds, so a formally empty shell has one too.", "Energies are from the Fermi level, and states are counted down to −12 eV, or −17 for La 5d. A shell may have gaps between its marks, so its centre is a mean and needn't be a level. Weight in a distant band can pull a mark far out, and the centre too.", "Densities of states are of both spins, and are converged to about 5%, except beside narrow peaks and in dips. Those at the Fermi level are averaged over about 0.1 eV, so beside a steep edge they take in its tail.", "The rest of the states lies in shells that aren't named, such as most elements' outer s, or in no orbital, as between the atoms. Most metals' empty p shells aren't projected on, so their neighbours' counts and shares take in part of that weight.", "The d shell of La is wide enough to take in part of the neighbours' states, so its weight in the filled states and at the Fermi level can be too high.", "The f shell of La is empty in the free atom, so its count is mixed in from other states, and its weight in the filled states and at the Fermi level depends much on the projection.", "These states are calculated without spin–orbit coupling, which would split Pt 5d."], "structure": {"cell": {"a": 5.372, "c": 25.909}, "sites": [["La", "3a", 0, 0, 0], ["La", "6c", 0, 0, 0.139], ["Ni", "3b", 0, 0, 0.5], ["Rh", "18h", 0.1661, 0.8339, 0.4178], ["Pt", "6c", 0, 0, 0.3324]], "relaxed_in": "r²SCAN", "starting_structure": "a calculated one from the Open Quantum Materials Database"}, "values": {"filled_shells": {"La 5d": {"electrons_per_atom": 2.2, "centre_eV": -2.58, "lower_mark_eV": -4.9, "upper_mark_eV": -0.8}, "La 4f": {"electrons_per_atom": 0.2, "centre_eV": -1.75, "lower_mark_eV": -3.9, "upper_mark_eV": -0.4}, "Ni 3d": {"electrons_per_atom": 8.8, "centre_eV": -1.5, "lower_mark_eV": -2.9, "upper_mark_eV": -0.5}, "Rh 4d": {"electrons_per_atom": 8.2, "centre_eV": -2.35, "lower_mark_eV": -4.5, "upper_mark_eV": -0.6}, "Pt 5d": {"electrons_per_atom": 8.9, "centre_eV": -3.26, "lower_mark_eV": -5.0, "upper_mark_eV": -1.0}}, "states_at_the_fermi_level_per_eV_per_atom": 0.53, "mean_states_per_eV_per_atom_in_ranges_from_the_fermi_level": {"−1.5 to 0 eV": 1.53, "−0.3 to 0 eV": 0.83, "0 to 0.3 eV": 0.46, "0 to 1.5 eV": 0.58}, "shares_at_the_fermi_level_percent": {"Rh 4d": 59, "Pt 5d": 11, "La 5d": 9, "Ni 3d": 9, "La 4f": 2, "the rest": 10}, "states_at_the_fermi_level_per_eV_per_atom_of_its_element": {"La 5d": 0.19, "La 4f": 0.043, "Ni 3d": 0.57, "Rh 4d": 0.63, "Pt 5d": 0.35}}, "ground_state": {"method": "r²SCAN", "program": "our DFT code", "energy_above_hull_meV_per_atom": 44, "magnetic_order": "none"}, "notes_on_the_results": {"notes": ["Within 1.5 eV of the Fermi level the density of states, per eV and atom and averaged over about 0.1 eV, is highest (2.40) at −0.95 eV. Within 1.5 eV of the Fermi level it is lowest (0.45) at +1.30 eV."]}, "run_times": {"this_property": ["Our DFT code, r²SCAN single point with density of states (12 atoms, 8×8×8 k-mesh, 14×14×14 k-mesh for the density of states): 70 s on 16 vCPUs (Intel Xeon)."]}}